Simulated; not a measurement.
{"formula": "Hf2IrZn", "space_group": "P4/mmm", "property": "optical response and colour of a metal", "method": {"name": "r²SCAN", "program": "dft", "known_error": "In our tests on 21 metals, its reflectance near 633 nm missed the measured one by 4 percentage points in the median, but by 19 to 28 in copper, TiN and AuAl₂, and in an earlier test by 38 in VN."}, "notes": ["The spectrum is that of independent particles, without local fields or spin–orbit coupling. The free electrons' damping isn't calculated, but taken as 0.1 eV. The transitions between bands are smeared by 0.1 eV, and their lifetimes, which would smooth peaks and dips, are left out.", "A reflectance is a flat surface's at normal incidence, and the colour is that of its mirror reflection in daylight. They and ε are means over polarisations. The film is free-standing and has that mean ε, and the sunlight is AM1.5G. The sphere is far smaller than the wavelength, and a value for a range is a mean over photon energy.", "The lowest plasmon is taken as the first energy at which ε₁ rises through zero with an ε₂ under 2, or under 5 if that zero is sharp. The strongest peak of energy loss can lie far higher. Over 8 eV ε₁ often grazes zero, so the plasmon can be many eV wide, and another zero could have counted. Its energy hasn't been tested against measurement."], "values": {"unscreened_plasma_energy_of_free_electrons_eV": 4.59, "least_unscreened_plasma_energy_over_polarisations_eV": 3.5, "polarisation_of_plasmon_and_onset": "across c", "lowest_plasmon_eV": 13.37, "interband_onset_eV": null, "reflectance_percent": {"450 nm": 48, "550 nm": 54, "633 nm": 53, "650 nm": 53}, "permittivity_at_633_nm": {"ε1": 2.5, "ε2": 22}, "interband_ε2": {"0.5 eV": 49, "0.75 eV": 42, "1 eV": 23, "1.25 eV": 19, "1.5 eV": 25, "2 eV": 22, "3 eV": 12, "5 eV": 13}, "colour_CIELAB": {"L*": 78, "a*": -2, "b*": 6, "C*": 6}, "sunlight_absorbed_by_an_opaque_piece_percent": 43, "daylight_through_a_10_nm_film_percent": 23, "width_of_hyperbolic_range_eV": 0.0, "absorption_of_a_small_sphere_in_water_um2_per_um3": {"400 to 700 nm": 16, "700 to 1350 nm": 5.8}, "mean_interband_ε2_from_800_to_2500_nm": 30}, "structure": {"cell": {"a": 3.307, "c": 6.416}, "sites": [["Hf", "2g", 0, 0, 0.2454], ["Ir", "1c", 0.5, 0.5, 0], ["Zn", "1d", 0.5, 0.5, 0.5]], "relaxed_in": "r²SCAN", "starting_structure": "a calculated one from the Alexandria database"}, "ground_state": {"method": "r²SCAN", "program": "dft", "energy_above_hull_meV_per_atom": 87, "magnetic_order": "none"}, "notes_on_the_results": {"notes": ["The free electrons' plasma energy is 4.59 eV (5.0 across c and 3.5 along c). The plasmon is given for light polarised across c, where the crystal conducts best. That polarisation's ε₁ first rises through zero at 1.32 eV, but with an ε₂ of 18 that is too damped to count as a plasmon. The lowest zero that is sharp, or has little loss, is the plasmon at 13.37 eV.", "Up to 8 eV, the mean ε₂ of the transitions between bands has a local peak of 16 at 4.6 eV. For light polarised across c, the ε₂ of the transitions between bands is already over 1 at 0.3 eV, the lowest energy that is looked at, so no onset is given. A clear window, in which it stays under 1 just above the plasmon, is looked for only where the plasmon lies under 5 eV.", "At 633 nm, depending on the polarisation, it reflects 50% across c and 59% along c, a contrast of 9 points.", "The absorption of a small sphere of it in water has no strong, clear peak between 0.5 and 5 eV, but rises to 38 μm² per μm³ by 5 eV. The sphere's plasmon needs ε₁ near −3.5 and a small ε₂.", "From 4.73 eV to 5.11 eV, ε₁ is negative for one polarisation and positive for another, and that is the widest of several such stretches. But to count as hyperbolic it has to be larger in size than ε₂ in both, and no such range is 0.05 eV wide. Within that stretch it comes nearest at 5.00 eV, where ε is 0.75 + 13i across c and −4.4 + 15i along c.", "The remaining notes are on the crystal's structure and ground state.", "The crystal lies 87 meV per atom above another structure of this formula, one built by analogy with a form of Zr₂IrZn, in space group P2_1/m."]}, "run_times": {"this_property": ["r²SCAN single point with independent-particle optics (4 atoms, 810 k-points, 405-point k-mesh for the optics, 79 bands, k·p interpolation between the k-points): 26 s on 4 vCPUs (AMD EPYC)."]}}